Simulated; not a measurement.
{"formula": "Gd2Ti2O7", "space_group": "Fd-3m", "property": "band gap", "method": {"name": "HSE06, without phonons or spin–orbit coupling", "program": "dft", "known_error": "In our tests on 35 oxides of early transition metals to which it gave over 4 eV, HSE06's gap was always wider than the measured one, mostly an edge of absorption, by 1.0 eV on average."}, "notes": ["HSE06 with spin–orbit coupling isn't set up here for magnets.", "The remaining notes are on the crystal's structure and ground state.", "r²SCAN can choose the wrong magnetic order, or give one to a crystal that really has none."], "caution": "The crystal's structure or ground state is in some doubt; see the notes after the results.", "structure": {"origin_choice": 2, "cell": {"a": 10.178}, "sites": [["Gd", "16c", 0, 0, 0], ["Ti", "16d", 0.5, 0.5, 0.5], ["O", "8a", 0.125, 0.125, 0.125], ["O", "48f", 0.4225, 0.125, 0.125]], "relaxed_in": "r²SCAN", "starting_structure": "a calculated one from the Materials Project"}, "values": {"band_gap_eV": 4.42, "gap_type": "indirect", "valence_top_at": "X", "conduction_bottom_at": "Γ", "least_direct_gap_eV": 4.5, "least_direct_gap_at": "Γ", "band_gap_with_spin_orbit_eV": null}, "measured": ["Measured: band gap 3.5 eV (cubic pyrochlore)."], "ground_state": {"method": "r²SCAN", "program": "dft", "energy_above_hull_meV_per_atom": 0, "band_gap_eV": 3.18, "magnetic_order": "antiferromagnetic"}, "notes_on_the_results": {"notes": ["The remaining notes are on the crystal's structure and ground state.", "Learned potentials relaxed some other structures of this formula and put them higher, and DFT didn't calculate them, so one may still be lower."]}, "run_times": {"this_property": ["HSE06 single point with band energies (22 atoms, 3×3×3 k-mesh, bands at 5 k-points, spin-polarised): 2.9 min on 16 vCPUs (Intel Xeon)."]}}